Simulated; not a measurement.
{"formula": "CaSeO3", "space_group": "P2_1", "property": "refractive index and optical absorption", "method": {"name": "r²SCAN by independent particles, moved to HSE06's gap, without excitons, local fields, phonons or spin–orbit coupling", "program": "dft", "known_error": "In our tests on 54 crystals with direct gaps over 1.2 eV, it missed the refractive index measured below the gap by 3% on average, while Abbe numbers were about a quarter too high, and absorption near the edge was often only half the measured."}, "notes": ["The remaining notes are on the crystal's structure and ground state.", "The gap in r²SCAN is typically 20 to 30% too narrow, by our tests."], "caution": "The crystal's structure or ground state is in some doubt; see the notes after the results.", "values": {"refractive_index_at_long_wavelengths": 1.71, "electronic_permittivity": 2.94, "refractive_index_at_589_nm": 1.74, "refractive_index_at_589_nm_by_polarisation": {"at 35° from a": 1.69, "at 15° from c": 1.74, "along b": 1.78}, "birefringence_at_long_wavelengths": 0.081, "birefringence_at_589_nm": 0.087, "abbe_number": 42, "onset_of_direct_absorption_at_1_per_μm_eV": 5.76, "onset_above_band_gap_eV": 0.23, "onset_of_direct_absorption_at_10_per_μm_eV": 6.16, "direct_absorption_at_589_nm_per_μm": 0, "efficiency_of_an_ideal_solar_cell_0.5_μm_thick_by_direct_absorption_percent": 0.0}, "structure": {"cell": {"a": 8.577, "b": 5.586, "c": 11.194, "beta": 110.32}, "sites": [["Ca", "2a", 0.0029, 0, 0.1363], ["Ca", "2a", 0.0215, 0.051, 0.614], ["Ca", "2a", 0.2971, 0.0109, 0.9523], ["Se", "2a", 0.2277, 0.5137, 0.1637], ["Se", "2a", 0.2843, 0.0666, 0.4697], ["Se", "2a", 0.3206, 0.5651, 0.7674], ["O", "2a", 0.0564, 0.5747, 0.2012], ["O", "2a", 0.1604, 0.2817, 0.0579], ["O", "2a", 0.1643, 0.7565, 0.7657], ["O", "2a", 0.1661, 0.8385, 0.4928], ["O", "2a", 0.1779, 0.2916, 0.5104], ["O", "2a", 0.1987, 0.7396, 0.0552], ["O", "2a", 0.2285, 0.0867, 0.3106], ["O", "2a", 0.2318, 0.3095, 0.7995], ["O", "2a", 0.4565, 0.653, 0.9119]], "relaxed_in": "r²SCAN", "starting_structure": "a calculated one from the Alexandria database"}, "ground_state": {"method": "r²SCAN", "program": "dft", "energy_above_hull_meV_per_atom": 14, "magnetic_order": "none"}, "notes_on_the_results": {"notes": ["Every transition is moved up by 1.02 eV, which makes the least direct gap 5.67 eV, as in HSE06. The band gap in HSE06 is 5.53 eV, and without phonons nothing is absorbed between the two.", "The transition across r²SCAN's least direct gap, at Γ, is weak: its Kane energy 2|p|²/m is 0.04 eV, as a mean over polarisations. The first transition at that point whose mean Kane energy is 1 eV or more lies 1.32 eV higher.", "Some polarisation reaches 1 per μm at 5.73 eV, and at 5.98 eV all of them do, a spread of 0.25 eV. The first polarisation lies at 55° from a and the last along b, 90° apart.", "Up to 13 eV, the mean ε₂, smoothed by 0.1 eV, has peaks of 2.9 at 7.0 eV and 3.8 at 11.3 eV.", "The onsets share the error of HSE06's gap. In our tests on crystals other than halides to which it gave 4 to 6 eV, HSE06 missed 14 measured band gaps by 0.4 eV on average, nearly always too narrow, and 28 edges of absorption by as much, either way.", "The remaining notes are on the crystal's structure and ground state.", "The crystal lies 14 meV per atom above another structure of this formula, one from the Materials Project in space group P2_1/c."]}, "run_times": {"this_property": ["HSE06 single point with band energies (30 atoms, 12 k-points, bands at 7 k-points): 57 s on 16 vCPUs (AMD EPYC).", "r²SCAN single point with independent-particle optics (30 atoms, 36 k-points, 18-point k-mesh for the optics, 264 bands, k·p interpolation between the k-points): 54 s on 16 vCPUs (AMD EPYC).", "r²SCAN single point with independent-particle optics (30 atoms, 36 k-points, 1 k-point for the optics, 92 empty bands): 31 s on 16 vCPUs (AMD EPYC).", "Together these used 38 vCPU-minutes."]}}